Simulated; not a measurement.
{"subject": "a clean grain boundary", "material": "TiO2 (rutile)", "boundary": "(201)[010] symmetric tilt boundary", "method": "Plane-wave PAW DFT in our DFT code, at 0 K, without vibrations or spin–orbit coupling. The cell is a periodic bicrystal of 102 atoms, with two equivalent boundaries about 16 Å apart. r²SCAN relaxed its atoms (to 0.01 eV/Å, from a shaken start in place of the program's test for saddles) and its third vector, with the other two held at r²SCAN's bulk lattice. The boundary's energy is the bicrystal's excess over the perfect crystal, on the same k-points in the plane. The work of separation is the energy to part one boundary into two faces in the same repeat, so it has no plastic work and no larger reconstruction. The faces are as the cut leaves them, and may keep part of the boundary. r²SCAN relaxed the faces on a coarser mesh, and their energy is on the bicrystal's. The values in HSE06 and PBEsol are single points on r²SCAN's structures, scaled evenly to each method's own bulk volume. The bicrystal's mesh has 12 k-points (8 in HSE06), a Gaussian smearing of 0.01 eV is extrapolated to none, and the smooth cutoff's middle is 540 eV in r²SCAN, 510 eV in HSE06 and 510 eV in PBEsol. The search for lower electronic states was on for these energies.", "search": "Potentials only proposed the structures. 299 trials, many with annealing, varied the grains' slide and the boundary's number of atoms, in repeats of up to 2 coincidence cells, at the crystal's own composition. Most ran on the learned potential NEP89, and the learned potential PET-MAD ranked the best. The first two searches, which were independent, ended on the same energy. r²SCAN relaxed 5 candidates, and this is the lowest that ended soundly, or the simplest within 0.003 J/m² plus 0.7% of it. The cut is the weakest that the potential found among 26 flat and wavy ones.", "lab_check": "Too few measurements could be compared to pass or fail our energies of oxides' boundaries. The mean error of r²SCAN was 0.83 J/m² for 2 loosely measured polycrystals, MgO and Al₂O₃ (45% of their size). Two or three ordered boundaries stood for each.", "our_tests": "These are of samples from all our crystals. Of 62 boundaries searched again, about three times as long and from other seeds, 4 fell by 3 to 5% in energy and no other by over 1%. In 30, grains 1.7 times as thick changed the energy by 1.3% on average (at most 6.5%), and the excess volume by 0.03 Å (10% of its mean). Relaxing 13 again, with no symmetry and the program's own tolerances and test for saddles, left 12 within 0.5%, while one grain of the other transformed. On six, VASP's r²SCAN was within 3% of our DFT code's in the work of separation, and in the energy within 4%, or 0.003 J/m² for a twin of 0.02.", "doubts": ["Its work of separation is an upper bound, as a larger repeat or a further search may find a weaker cut.", "Some of these results are doubtful; see the notes after them."], "geometry": {"relation": "The upper grain is the lower one turned by 180° about the boundary's normal.", "disorientation_deg": 76, "lower_grain's_directions": {"x": "[010]", "y": "[-102]"}, "r²SCAN_lattice_constants_A": [4.596, 4.596, 2.953], "in_series": ["symmetric tilt about [010], at 104° (the tilt angle, which is 0° on (001))", "twins by 180° about the boundary's normal"]}, "boundary_energy_J_m2": {"r²SCAN": 1.104, "HSE06": 1.015, "PBEsol": 1.003}, "work_of_separation_J_m2": {"r²SCAN": 1.21, "HSE06": 1.02, "PBEsol": 1.06}, "agreement": "The methods agree on the sign of the boundary's energy, and span 9% of r²SCAN's value. The methods agree on the sign of the work of separation, and span 16% of r²SCAN's value.", "r²SCAN_plain_faces": {"about": "r²SCAN relaxed the perfect crystal's slab, 14 Å thick or more and in its smallest repeat, at the flat cut on this plane that the potential found weakest. Where the grains' planes differ, it's the mean of their two slabs. Those faces may be polar, and then lie far above the reconstructed ones that a real crystal would have. The work to those faces is the work of that cleaving less the boundary's energy.", "work_of_cleaving_the_perfect_crystal_J_m2": 2.29, "work_of_separation_to_those_faces_J_m2": 1.18}, "r²SCAN_form": {"about": "A bond joins unlike atoms within 2.48 Å, so any between like atoms go uncounted. An atom is disturbed if its nearest shells, of twelve or more atoms, lie, as a root mean square, over a tenth of the shortest bond from their places in either grain. A hole's radius is the distance from its middle to the nearest nucleus. Counts are for one boundary.", "excess_volume_A3_per_A2": 0.63, "repeat_in_coincidence_cells": 1, "repeat's_area_A2": 34.4, "the_boundary's_plane_is": "no mirror or glide plane", "disturbed_atoms_per_nm2": 55.2, "net_bonds_missing_per_nm2": 8.7, "bonds_cut_in_separation_per_nm2": 8.7, "shortest_distances_A": {"bicrystal": {"O–O": 2.45, "O–Ti": 1.74, "Ti–Ti": 2.79}, "bulk": {"O–O": 2.54, "O–Ti": 1.95, "Ti–Ti": 2.95}}, "roomiest_hole's_radius_A": {"bicrystal": 2.32, "bulk": 1.82}}, "r²SCAN_sites": {"about": "The 12 most disturbed of the boundary's unlike sites, and then the bulk's.", "columns": ["element", "height_over_the_boundary_A", "in_each_repeat", "bonds", "shortest_bond_A", "mean_bond_A", "voronoi_volume_A3", "bader_charge_e"], "rows": [["O", 0.21, 1, 3, 1.9, 2.0, 13.9, -1.22], ["Ti", 0.86, 1, 5, 1.8, 1.9, 8.8, 2.28], ["O", 0.78, 1, 3, 1.85, 1.96, 13.6, -1.19], ["Ti", -1.15, 1, 5, 1.8, 1.89, 9.1, 2.29], ["O", -0.9, 1, 3, 1.84, 1.94, 12.2, -1.19], ["O", -1.06, 1, 2, 1.81, 1.83, 15.1, -1.08], ["O", 1.29, 1, 2, 1.79, 1.8, 14.8, -1.05], ["Ti", 1.57, 1, 5, 1.79, 1.91, 9.4, 2.32], ["O", -1.83, 1, 2, 1.74, 1.8, 14.2, -1.04], ["Ti", -1.88, 1, 6, 1.74, 1.98, 8.0, 2.34], ["Ti", 2.21, 1, 6, 1.81, 1.97, 7.7, 2.35], ["O", -1.93, 1, 3, 1.8, 1.99, 13.0, -1.21], ["Ti", "bulk", null, 6, 1.95, 1.96, 7.6, 2.38], ["O", "bulk", null, 3, 1.95, 1.96, 11.8, -1.19]]}, "band_edges_eV": {"about": "The bicrystal's levels are of its sampled k-points alone, which can miss their extremes by tenths of an eV, and a level within about 0.05 eV of an edge can't be told from it. The grains' edges are the perfect crystal's, aligned by the potentials at the atoms in their middles, and where the grains differ, the edge nearer to midgap is taken, and their offset alone narrows the cell's gap. A level beyond its edge, or a gap wider than the crystal's, comes from that sampling or the thin grains, and means only that no level was found in the gap there.", "r²SCAN": {"gap": 1.76, "the_perfect_crystal's_gap": 2.22, "highest_filled_level_over_the_valence_edge": -0.1, "lowest_empty_level_over_the_conduction_edge": 0.12, "upper_grain's_edges_over_the_lower's": -0.67}, "HSE06": {"gap": 2.86, "the_perfect_crystal's_gap": 3.41, "highest_filled_level_over_the_valence_edge": -0.1, "lowest_empty_level_over_the_conduction_edge": 0.11, "upper_grain's_edges_over_the_lower's": -0.76}, "PBEsol": {"gap": 1.45, "the_perfect_crystal's_gap": 1.86, "highest_filled_level_over_the_valence_edge": -0.09, "lowest_empty_level_over_the_conduction_edge": 0.12, "upper_grain's_edges_over_the_lower's": -0.62}}, "r²SCAN_other_forms": [{"repeat_in_coincidence_cells": 1, "boundary_energy_J_m2": 1.142, "excess_volume_A3_per_A2": 0.41}, {"repeat_in_coincidence_cells": 2, "boundary_energy_J_m2": 1.145, "excess_volume_A3_per_A2": 0.35}], "r²SCAN_structure": {"about": "The relaxed bicrystal, in Cartesian Å. One boundary lies at z = 16.04, and the other at about 0.", "cell": [[4.596, 0.0, 0.0], [0.0, 7.484, 0.0], [2.119, 3.201, 32.088]], "atoms": ["O 0.82 3.91 0.57", "O 3.89 7.39 0.73", "Ti 4.50 5.64 0.82", "O 1.43 1.34 1.50", "Ti 2.24 2.88 1.55", "O 3.09 4.84 1.60", "O 0.86 6.22 2.27", "Ti 4.56 0.53 2.30", "O 3.73 2.26 2.57", "O 1.44 3.63 3.15", "Ti 2.30 5.35 3.39", "O 3.15 7.12 3.50", "O 0.86 1.09 4.11", "Ti 4.63 2.78 4.29", "O 3.72 4.55 4.40", "O 1.42 5.99 4.94", "Ti 2.29 7.75 5.06", "O 3.18 1.97 5.32", "O 0.88 3.43 5.86", "Ti 4.56 5.17 6.05", "O 3.71 6.87 6.23", "O 1.42 0.85 6.78", "Ti 2.28 2.54 6.98", "O 3.19 4.30 7.14", "O 0.89 5.76 7.66", "Ti 4.60 7.48 7.86", "O 3.71 1.73 8.06", "O 1.41 3.19 8.58", "Ti 2.32 4.95 8.73", "O 3.18 6.63 8.94", "O 0.88 8.09 9.49", "Ti 4.63 2.31 9.66", "O 3.71 4.06 9.86", "O 1.42 5.51 10.39", "Ti 2.31 7.22 10.65", "O 3.18 1.50 10.77", "O 0.88 2.94 11.32", "Ti 4.56 4.70 11.42", "O 3.74 6.39 11.61", "O 1.45 7.85 12.22", "Ti 2.30 2.13 12.33", "O 3.15 3.85 12.56", "O 5.46 5.22 13.15", "Ti 4.64 6.96 13.42", "O 3.73 8.75 13.45", "O 1.51 2.65 14.12", "Ti 2.36 4.61 14.16", "O 3.17 6.14 14.22", "Ti 4.69 1.84 14.89", "O 5.31 7.58 14.98", "O 3.78 3.57 15.15", "O 1.93 4.86 16.26", "O 4.14 1.82 16.82", "Ti 3.25 3.65 16.91", "O 2.08 7.53 17.33", "Ti 1.18 6.02 17.62", "O 4.57 4.39 17.88", "O 2.25 2.70 18.22", "Ti 3.29 8.50 18.25", "O 4.32 6.88 18.64", "O 2.05 5.32 19.04", "Ti 5.56 3.59 19.41", "O 4.69 1.97 19.60", "O 2.42 7.93 20.06", "Ti 3.41 6.30 20.29", "O 4.28 4.56 20.52", "O 1.95 3.05 20.96", "Ti 5.68 8.78 21.13", "O 4.73 7.12 21.39", "O 2.42 5.64 21.84", "Ti 3.35 3.91 22.08", "O 4.25 2.23 22.30", "O 1.96 8.22 22.79", "Ti 5.70 6.51 23.03", "O 4.73 4.80 23.22", "O 2.44 3.31 23.70", "Ti 3.36 9.08 23.90", "O 4.27 7.37 24.11", "O 1.98 5.88 24.59", "Ti 5.61 4.17 24.78", "O 4.76 9.95 25.02", "O 2.47 8.46 25.51", "Ti 3.37 6.78 25.72", "O 4.29 5.04 25.96", "O 1.98 3.56 26.42", "Ti 5.64 9.38 26.67", "O 4.76 7.63 26.85", "O 2.44 6.12 27.29", "Ti 3.31 4.38 27.52", "O 4.30 10.24 27.75", "O 2.03 8.72 28.20", "Ti 5.75 7.10 28.39", "O 4.66 5.36 28.76", "O 2.40 3.80 29.17", "Ti 3.42 9.66 29.55", "O 4.47 7.98 29.58", "O 2.15 6.30 29.93", "Ti 5.54 4.67 30.19", "O 4.63 3.15 30.47", "Ti 3.47 7.04 30.90", "O 2.57 8.87 30.98", "O 4.78 5.83 31.55"]}, "notes_on_the_results": {"doubts": ["In our r²SCAN runs a stack of (101) twins, which is the α-PbO₂ structure, lies below rutile, so a boundary can gain by growing it."]}, "run_times": ["search for the boundary's low forms, on the learned potential NEP89 (in LAMMPS) and the learned potential PET-MAD, 2 runs: 568 to 716 s each on 16 vCPUs (AMD EPYC).", "r²SCAN relaxation of the bulk, in our DFT code (6 atoms): 9 s on 16 vCPUs (AMD EPYC).", "r²SCAN relaxation of one form of the boundary, with single points of it and of the perfect crystal, in our DFT code, 4 runs (102 to 216 atoms): 116 to 490 s each on 16 vCPUs (AMD EPYC, Intel Xeon).", "r²SCAN relaxation of one form of the boundary, with single points of it and of the perfect crystal, in our DFT code (222 atoms): 363 s on 32 vCPUs (Intel Xeon).", "r²SCAN single points of the bicrystal and the perfect crystal, in our DFT code, 2 runs (102 to 108 atoms): 257 to 400 s each on 16 vCPUs (AMD EPYC, Intel Xeon).", "search for the weakest cut, on the learned potential PET-MAD (102 atoms): 183 s on 16 vCPUs (Intel Xeon).", "r²SCAN relaxation and single point of the cleaved cell, in our DFT code, 2 runs (48 to 102 atoms): 153 to 1,487 s each on 16 vCPUs (Intel Xeon).", "HSE06 relaxation of the bulk, in our DFT code (6 atoms): 50 s on 16 vCPUs (AMD EPYC).", "HSE06 single points of the bicrystal and the perfect crystal, in our DFT code (102 atoms): 67 s on one H100.", "HSE06 single point of the cleaved cell, in our DFT code (102 atoms): 49 s on one H100.", "PBEsol relaxation of the bulk, in our DFT code (6 atoms): 7 s on 16 vCPUs (AMD EPYC).", "PBEsol single points of the bicrystal and the perfect crystal, in our DFT code (102 atoms): 141 s on 16 vCPUs (Intel Xeon).", "PBEsol single point of the cleaved cell, in our DFT code (102 atoms): 232 s on 16 vCPUs (Intel Xeon).", "r²SCAN single points of the bicrystal and the perfect crystal, in our DFT code (222 atoms): 32 s on one H100.", "search for the perfect crystal's weakest flat cut, on the learned potential PET-MAD (48 atoms): 61 s on 8 vCPUs (AMD EPYC)."]}